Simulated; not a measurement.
{"formula": "TlIn2NpBr6", "space_group": "R3", "property": "magnetic ground state among collinear orders", "method": {"name": "r²SCAN+U (U = 1 eV on Np)", "program": "dft", "known_error": "Our tests don't give its error for the magnetic order of a compound of Np or Pu, and it can choose the wrong order, or give one to a crystal that really has none."}, "notes": ["The moments are spins alone, and a site's is that within a sphere whose radius is about 0.4 of its atom's shortest bond.", "The values with spin–orbit coupling rest on a further run, with no atom moved and the spins started along c. All the others leave it out. A small change in an actinide's spin doesn't show that the coupling matters little.", "The moments on neptunium are the spins alone, without the orbital moment, which opposes the spin and is usually as large or larger. The real moments on neptunium, and their order, may be quite different, or they may vanish.", "With spin–orbit coupling a gap in r²SCAN+U is usually too narrow, so it needn't be nearer the real one than the gap without."], "caution": "Some of these results are doubtful; see the notes after them.", "values": {"magnetic_order": "ferromagnetic", "kind_of_order_is_decided_in_this_method": false, "net_moment_μB_per_formula_unit": 4.0, "magnetisation_T": 0.12, "site_moments_μB": {"Np": 3.77}, "with_spin_orbit": {"sizes_of_spin_moments_μB": {"Np": 3.64}, "net_spin_moment_μB_per_formula_unit": 3.88}, "without_it_on_the_same_k_points": {"sizes_of_spin_moments_μB": {"Np": 3.77}, "net_spin_moment_μB_per_formula_unit": 4.0}, "list_of_orders": [{"order": "parallel spins", "energy_meV_per_magnetic_atom": 0}, {"order": "spins opposed in 2/3 of the Np–Np pairs at 8.25 Å and 1/3 at 8.28 Å", "energy_meV_per_magnetic_atom": 0.1}, {"order": "spins opposed in none of the Np–Np pairs at 8.25 Å and all at 8.28 Å", "energy_meV_per_magnetic_atom": 0.1}, {"order": "spins opposed in 2/3 of the Np–Np pairs at 8.25 Å and 2/3 at 8.28 Å", "energy_meV_per_magnetic_atom": 0.1}]}, "structure": {"cell": {"a": 8.246, "c": 20.323}, "sites": [["Tl", "3a", 0, 0, 0], ["In", "3a", 0, 0, 0.2101], ["In", "3a", 0, 0, 0.7215], ["Np", "3a", 0, 0, 0.5129], ["Br", "9b", 0.0003, 0.7305, 0.6075], ["Br", "9b", 0.0695, 0.3411, 0.1056]], "relaxed_in": "r²SCAN+U (U = 1 eV on Np)", "starting_structure": "a calculated one from the Alexandria database"}, "ground_state": {"method": "r²SCAN+U", "program": "dft", "energy_above_hull_meV_per_atom": 52}, "notes_on_the_results": {"notes": ["By their coarse meshes of k-points, the list's energies can be several meV off.", "The magnetic order is undecided, since the lowest states are too close to rank with confidence. One of them has opposed spins and no net moment, and the values are for another. The spins lie 8.2 Å or more apart and hardly couple, so they would be paramagnetic at all but the lowest temperatures.", "This is the lowest state found from four collinear starts. The list's distances and energies, per Np, are from rougher runs with fewer k-points, on the structure relaxed from parallel spins. With the full k-points, and relaxed only where that promised a gain, the best other state lies 0.1 meV per Np higher. The gap depends on the order: in r²SCAN+U and on the same k-points, another state, with opposed spins and no net moment, has a gap that is 0.06 eV wider.", "The electrons with a U may settle in several states, and this is the lowest that a search found in this cell."]}}